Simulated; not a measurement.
{"layers_of": "OH", "formula": "HO", "series": "Only the coverage changes.", "face": "Pt(111)", "about": "Part of a network of reactions for the thermal atomic layer deposition of Pt on itself. The slab was cut from the crystal at rev-vdW-DF2's lattice (a = 3.954 Å), and is 6.8 Å thick, with its lowest 50% of atoms held. In rev-vdW-DF2's tests of this slab with Cl, CO and an adatom, a finer k-mesh than the energies' moved an energy of adsorption by up to 0.02 eV (1.5%), a wider cell (where the site was the same) by 0.03 eV (1.7%), and more held layers by 0.04 eV (2.7%), where the percentages are of those energies' mean size.", "method": "Plane-wave PAW DFT in our DFT code. rev-vdW-DF2 made the structures and vibrations, from starts that learned potentials proposed, and r²SCAN+rVV10, optB88-vdW and RPBE are single points on those structures. optB88-vdW is close kin to rev-vdW-DF2, so their agreement shows little. RPBE has no dispersion, so it binds large fragments too weakly, to the slab and to each other. A star marks what is adsorbed. Energies are electronic, with no zero-point energy unless they say so. PET-MAD ran with D3 dispersion. The slab is Pt76, with its lowest 38 atoms held, in a cell of 1.29 nm² by 22.5 Å, with a dipole correction. Its k-mesh is 2×2 shifted for structures and 3×3 shifted for energies, which are extrapolated from a Gaussian smearing of 0.2 eV. Each energy had a search for lower electronic states. rev-vdW-DF2's also tested for a magnet, and the other methods have spin only where it found one. Each layer is the lowest that was found with every copy whole and touching the slab, and with no atom of the slab over about 1.8 Å from its site. It has to repeat with the cell, so an order that doesn't fit is missed. Copies may not come within bonding distance, of about 1.25 single bonds, except by metal, Si or B atoms, or as bare P. Nothing here tests a layer against breaking up, or against a compound of the film.", "known_errors": ["Against 9 binding energies of H, O and small molecules on Ru, Rh and Ir, derived from measurements, the mean absolute error was 0.33 eV (29% of the mean size) in rev-vdW-DF2, 0.49 (43%) in r²SCAN+rVV10, 0.33 (29%) in optB88-vdW and 0.29 (25%) in RPBE. In rev-vdW-DF2, all of them were too strong. RPBE's error is mostly that of NH₃ and two alkanes, which it binds too weakly or not at all. In rev-vdW-DF2, 7 differences between them of over 0.2 eV (0.61 on average) were 25% off, and 100% had the right sign. So rev-vdW-DF2 missed our pass mark (0.2 eV and 25%, with differences under 50% off and 85% right in sign). Trends between faces are barely tested. No measured case had a halogen, a precursor or a large ligand, or was on Mo or a compound.", "Against the 7 densest layers seen in vacuum on Ru and Rh, the mean absolute error was 0.10 of a layer (17% of the mean size) in rev-vdW-DF2, 0.14 (23%) in r²SCAN+rVV10, 0.10 (17%) in optB88-vdW and 0.08 (14%) in RPBE. Ours end where one more molecule binds by under 30 kT, partly at assumed temperatures, and Cl's and Br's were 56% and 31% too dense in rev-vdW-DF2, though slow sticking may limit the measured ones. Against 2 measured falls of binding with coverage on Ru, the mean absolute error was 0.18 eV (41% of the mean size) in rev-vdW-DF2, 0.15 (34%) in r²SCAN+rVV10, 0.18 (40%) in optB88-vdW and 0.07 (16%) in RPBE. So rev-vdW-DF2 met our pass mark (20% in the layers, and 0.2 eV and 50% in the falls). No measured case was of a large ligand, or on Mo or a compound.", "For 42 random fragments and faces, a search twice as long from another seed differed by 0.010 eV a copy on average over 216 counts (4% of their mean change with coverage), and 0.24 at worst, where no atom of the slab had moved by over 0.8 Å. Where one had, it was 0.037 eV a copy on average over 69 counts (11% of their mean change with coverage), and 0.23 at worst.", "In 54 random cases with no spin in the narrower cells, VASP's r²SCAN+rVV10 gave the changes in a copy's mean energy with coverage within 0.011 eV of this program's on average (2.4% of their mean size), and 0.05 eV at worst."], "search": "At each count the learned potential PET-MAD began 64 to 128 relaxations, of ordered and random arrangements and of changes to the lowest. Another learned potential also ranked the lowest, with short anneals. DFT relaxed up to 4 of each count, and a lower one may exist.", "reaction": "H2O(g) → OH* + 0.5 H2(g)", "how_to_read": "A further copy's energy is the mean for those added since the row before. Structures have z from the clean slab's highest atom. Distances between copies leave out H. Only the last listed copy vibrates, with everything else still, and it needn't be a typical one.", "clean_face_in_rev-vdW-DF2": {"sides_Å": [[12.19, 0.0], [-6.09, 10.55]], "repeats_of_its_smallest_cell": 19, "work_function_eV": 5.95, "highest_atoms_Å": "Pt -1.60 6.85 -2.30; Pt -1.92 9.63 -2.30; Pt 1.61 0.18 -2.30; Pt 1.29 2.96 -2.30; Pt 0.96 5.74 -2.30; Pt 0.64 8.51 -2.30; Pt 3.85 1.85 -2.30; Pt 3.53 4.63 -2.30; Pt 3.21 7.40 -2.30; Pt 2.89 10.18 -2.30; Pt 6.42 0.74 -2.30; Pt 6.10 3.52 -2.30; Pt 5.78 6.29 -2.30; Pt 5.45 9.07 -2.30; Pt 8.66 2.40 -2.30; Pt 8.34 5.18 -2.30; Pt -4.17 7.96 -2.30; Pt 11.23 1.29 -2.30; Pt -1.28 4.07 -2.30; Pt -3.20 6.67 0.00; Pt -3.52 9.45 0.00; Pt 0.01 0.00 0.00; Pt -0.31 2.78 0.00; Pt -0.63 5.56 0.00; Pt -0.96 8.34 0.00; Pt 2.25 1.67 0.00; Pt 1.93 4.45 0.00; Pt 1.61 7.23 0.00; Pt 1.29 10.01 0.00; Pt 4.82 0.56 0.00; Pt 4.50 3.34 0.00; Pt 4.18 6.12 0.00; Pt 3.86 8.89 0.00; Pt 7.06 2.23 0.00; Pt 6.74 5.01 0.00; Pt 6.42 7.78 0.00; Pt 9.63 1.12 0.00; Pt 9.31 3.89 0.00"}, "layers": [{"copies": 1, "per_nm²": 0.8, "each_further_copy_eV": {"rev-vdW-DF2": 0.65, "r²SCAN+rVV10": 0.51, "optB88-vdW": 0.63, "RPBE": 1.13, "range": "0.62 eV, 85% of their mean size (0.14 eV without RPBE)", "signs": "agree"}, "in_rev-vdW-DF2": {"copies_by_their_bonds": {"O to 2 Pt": 1}, "bonds_to_the_slab_Å": {"O–Pt": "2.15"}, "mean_bader_charge_e": -0.34, "work_function_eV": 5.81, "largest_move_of_a_slab_atom_Å": 0.14, "the_last_copy's_wavenumbers_cm-1": "180 217 376 698 750 3516", "structure_Å": "O -1.92 6.12 1.65; H -2.28 5.28 2.00"}}, {"copies": 3, "per_nm²": 2.3, "each_further_copy_eV": {"rev-vdW-DF2": 0.38, "r²SCAN+rVV10": 0.29, "optB88-vdW": 0.35, "RPBE": 0.81, "range": "0.52 eV, 114% of their mean size (0.09 eV without RPBE)", "signs": "agree"}, "mean_of_all_copies_eV": {"rev-vdW-DF2": 0.47, "r²SCAN+rVV10": 0.37, "optB88-vdW": 0.45, "RPBE": 0.92}, "in_rev-vdW-DF2": {"copies_by_their_bonds": {"O to 1 Pt": 2, "O to 2 Pt": 1}, "bonds_to_the_slab_Å": {"O–Pt": "2.01 to 2.08"}, "to_the_nearest_other_copy_Å": "2.47 to 2.67", "mean_bader_charge_e": -0.35, "work_function_eV": 5.98, "largest_move_of_a_slab_atom_Å": 0.16, "the_last_copy_is_bonded": "O to 1 Pt", "the_last_copy's_wavenumbers_cm-1": "119 209 307 476 901 3623", "structure_Å": "O 4.12 6.05 2.02; H 4.41 5.12 2.25; O 1.71 5.83 1.56; H 2.72 5.94 1.92; O 4.53 3.41 2.09; H 5.30 2.91 2.41"}}, {"copies": 6, "per_nm²": 4.7, "each_further_copy_eV": {"rev-vdW-DF2": 0.5, "r²SCAN+rVV10": 0.43, "optB88-vdW": 0.47, "RPBE": 0.92, "range": "0.49 eV, 84% of their mean size (0.07 eV without RPBE)", "signs": "agree"}, "mean_of_all_copies_eV": {"rev-vdW-DF2": 0.49, "r²SCAN+rVV10": 0.4, "optB88-vdW": 0.46, "RPBE": 0.92}, "in_rev-vdW-DF2": {"copies_by_their_bonds": {"O to 1 Pt": 5, "O to 2 Pt": 1}, "bonds_to_the_slab_Å": {"O–Pt": "1.96 to 2.09"}, "to_the_nearest_other_copy_Å": "2.48 to 2.77", "mean_bader_charge_e": -0.35, "work_function_eV": 6.14, "largest_move_of_a_slab_atom_Å": 0.19, "the_last_copy_is_bonded": "O to 2 Pt", "the_last_copy's_wavenumbers_cm-1": "284 312 479 1194 1259 1908", "structure_Å": "O 6.13 10.53 2.00; H 7.00 10.13 2.27; O -3.54 9.45 2.04; H -3.40 8.50 2.31; O 9.75 1.23 2.05; H 10.60 0.79 2.30; O 4.79 0.44 2.02; H 3.94 -0.02 2.24; O -3.30 6.75 2.10; H -2.63 6.17 2.50; O 0.22 9.09 1.58; H -0.38 9.89 1.93"}}, {"copies": 9, "per_nm²": 7.0, "each_further_copy_eV": {"rev-vdW-DF2": 0.38, "r²SCAN+rVV10": 0.28, "optB88-vdW": 0.36, "RPBE": 0.9, "range": "0.62 eV, 129% of their mean size (0.10 eV without RPBE)", "signs": "agree"}, "mean_of_all_copies_eV": {"rev-vdW-DF2": 0.45, "r²SCAN+rVV10": 0.36, "optB88-vdW": 0.42, "RPBE": 0.92}, "in_rev-vdW-DF2": {"copies_by_their_bonds": {"O to 1 Pt": 7, "O to 2 Pt": 2}, "bonds_to_the_slab_Å": {"O–Pt": "1.97 to 2.10"}, "to_the_nearest_other_copy_Å": "2.48 to 2.81", "mean_bader_charge_e": -0.34, "work_function_eV": 6.19, "largest_move_of_a_slab_atom_Å": 0.2, "the_last_copy_is_bonded": "O to 2 Pt", "the_last_copy's_wavenumbers_cm-1": "285 307 481 1194 1255 1919", "structure_Å": "O 6.22 10.64 2.04; H 7.05 10.14 2.30; O 9.24 3.91 2.00; H 9.50 2.99 2.29; O -3.51 9.45 2.07; H -3.40 8.50 2.35; O -0.19 2.74 1.96; H 0.15 1.84 2.23; O 9.58 1.12 2.06; H 10.39 0.65 2.36; O 4.81 0.48 2.03; H 3.97 0.00 2.25; O 0.76 5.01 1.60; H 0.43 4.10 1.97; O -3.27 6.69 2.06; H -3.13 5.76 2.37; O 0.26 9.14 1.58; H -0.35 9.94 1.95"}}, {"copies": 12, "per_nm²": 9.3, "each_further_copy_eV": {"rev-vdW-DF2": 0.42, "r²SCAN+rVV10": 0.32, "optB88-vdW": 0.4, "RPBE": 0.95, "range": "0.63 eV, 121% of their mean size (0.10 eV without RPBE)", "signs": "agree"}, "mean_of_all_copies_eV": {"rev-vdW-DF2": 0.44, "r²SCAN+rVV10": 0.35, "optB88-vdW": 0.42, "RPBE": 0.92}, "in_rev-vdW-DF2": {"copies_by_their_bonds": {"O to 1 Pt": 8, "O to 2 Pt": 4}, "bonds_to_the_slab_Å": {"O–Pt": "1.97 to 2.13"}, "to_the_nearest_other_copy_Å": "2.50 to 2.83", "mean_bader_charge_e": -0.34, "work_function_eV": 6.0, "largest_move_of_a_slab_atom_Å": 0.21, "the_last_copy_is_bonded": "O to 2 Pt", "the_last_copy's_wavenumbers_cm-1": "263 283 446 1052 1095 2863", "structure_Å": "O -5.90 10.64 2.01; H -5.06 10.17 2.25; O 9.29 3.96 2.02; H 9.64 3.09 2.35; O -3.46 9.47 2.08; H -3.34 8.53 2.37; O -0.21 2.72 1.96; H 0.04 1.79 2.23; O 9.53 1.12 2.02; H 9.86 0.23 2.31; O 4.82 0.46 1.98; H 3.96 0.02 2.25; O 0.75 5.00 1.65; H 0.40 4.10 2.01; O -3.19 6.70 2.08; H -3.07 5.76 2.39; O 0.31 9.11 1.59; H -0.29 9.87 1.96; O 5.41 6.93 1.63; H 4.82 7.69 2.00; O 3.79 8.87 2.05; H 2.89 8.57 2.31; O 5.83 2.80 1.63; H 5.43 1.95 2.01"}}, {"copies": 15, "per_nm²": 11.7, "each_further_copy_eV": {"rev-vdW-DF2": 0.57, "r²SCAN+rVV10": 0.5, "optB88-vdW": 0.55, "RPBE": 1.15, "range": "0.65 eV, 94% of their mean size (0.07 eV without RPBE)", "signs": "agree"}, "mean_of_all_copies_eV": {"rev-vdW-DF2": 0.47, "r²SCAN+rVV10": 0.38, "optB88-vdW": 0.44, "RPBE": 0.97}, "in_rev-vdW-DF2": {"copies_by_their_bonds": {"O to 1 Pt": 11, "O to 2 Pt": 4}, "bonds_to_the_slab_Å": {"O–Pt": "1.96 to 2.14"}, "to_the_nearest_other_copy_Å": "2.50 to 2.78", "mean_bader_charge_e": -0.33, "work_function_eV": 6.17, "largest_move_of_a_slab_atom_Å": 0.22, "the_last_copy_is_bonded": "O to 1 Pt", "the_last_copy's_wavenumbers_cm-1": "194 236 503 552 1072 3388", "structure_Å": "O 3.78 8.85 2.00; H 3.74 7.90 2.30; O 2.13 4.38 2.04; H 2.02 3.44 2.33; O 5.91 2.90 1.55; H 5.54 2.00 1.93; O -3.03 6.60 1.97; H -2.93 5.64 2.23; O 0.49 6.31 1.60; H 1.02 5.54 2.01; O 6.18 10.58 2.03; H 6.16 9.63 2.32; O -3.32 9.33 1.96; H -3.36 8.37 2.23; O 2.43 10.98 1.62; H 2.93 10.20 2.05; O 4.90 0.65 1.94; H 3.95 0.78 2.22; O 2.39 1.59 2.03; H 1.70 0.92 2.28; O -0.45 2.71 2.07; H -0.40 1.76 2.33; O 0.07 9.02 1.58; H -0.48 9.80 1.95; O 9.35 3.95 2.02; H 10.19 3.46 2.29; O 4.24 6.15 2.07; H 3.62 5.42 2.33; O 6.48 7.79 2.02; H 5.87 7.07 2.31"}}, {"copies": 19, "per_nm²": 14.8, "each_further_copy_eV": {"rev-vdW-DF2": 0.55, "r²SCAN+rVV10": 0.54, "optB88-vdW": 0.53, "RPBE": 1.19, "range": "0.66 eV, 94% of their mean size (0.02 eV without RPBE)", "signs": "agree"}, "mean_of_all_copies_eV": {"rev-vdW-DF2": 0.49, "r²SCAN+rVV10": 0.41, "optB88-vdW": 0.46, "RPBE": 1.02}, "in_rev-vdW-DF2": {"copies_by_their_bonds": {"O to 1 Pt": 19}, "bonds_to_the_slab_Å": {"O–Pt": "1.95 to 2.00"}, "to_the_nearest_other_copy_Å": "2.62 to 2.76", "mean_bader_charge_e": -0.29, "work_function_eV": 6.38, "largest_move_of_a_slab_atom_Å": 0.07, "the_last_copy's_wavenumbers_cm-1": "234 261 508 647 1134 3132", "structure_Å": "O -3.60 9.33 1.95; H -4.48 9.72 2.21; O 1.61 7.30 1.96; H 0.76 7.76 2.21; O 1.29 10.12 1.97; H 0.53 10.71 2.23; O 6.85 5.08 1.91; H 7.66 5.63 2.14; O 1.91 4.35 1.97; H 1.08 4.80 2.27; O 9.32 3.78 1.93; H 10.19 3.34 2.18; O 2.34 1.66 1.97; H 2.19 2.61 2.23; O 6.32 7.69 1.92; H 5.55 7.08 2.15; O 3.82 8.85 1.92; H 3.04 8.29 2.20; O 4.57 3.41 1.95; H 5.49 3.09 2.19; O 7.04 2.33 1.94; H 7.86 2.85 2.18; O -0.40 2.67 1.96; H -0.28 1.71 2.21; O 9.55 1.03 1.91; H 8.75 0.46 2.15; O 4.22 6.07 1.93; H 4.33 5.11 2.19; O 6.10 10.52 1.98; H 5.32 9.97 2.26; O -0.65 5.52 1.94; H -1.49 5.99 2.22; O -0.92 8.34 1.95; H -1.23 9.26 2.21; O -3.18 6.64 1.96; H -3.37 7.59 2.21; O 4.79 0.47 1.96; H 3.94 0.94 2.23"}}, {"copies": 20, "per_nm²": 15.5, "each_further_copy_eV": {"rev-vdW-DF2": 2.42, "r²SCAN+rVV10": 2.19, "optB88-vdW": 2.44, "RPBE": 3.36, "range": "1.17 eV, 45% of their mean size (0.25 eV without RPBE)", "signs": "agree"}, "mean_of_all_copies_eV": {"rev-vdW-DF2": 0.58, "r²SCAN+rVV10": 0.5, "optB88-vdW": 0.56, "RPBE": 1.13}, "in_rev-vdW-DF2": {"copies_by_their_bonds": {"O to 1 Pt": 19, "O to 3 Pt": 1}, "bonds_to_the_slab_Å": {"O–Pt": "1.95 to 2.04"}, "to_the_nearest_other_copy_Å": "2.41 to 2.69", "mean_bader_charge_e": -0.3, "work_function_eV": 6.38, "largest_move_of_a_slab_atom_Å": 0.36, "the_last_copy_is_bonded": "O to 1 Pt", "the_last_copy's_wavenumbers_cm-1": "258 292 509 723 1152 3029", "structure_Å": "O 6.72 5.16 1.92; H 6.90 6.11 2.20; O 1.64 7.11 1.96; H 2.41 6.51 2.21; O 5.94 10.65 1.97; H 5.07 10.26 2.26; O 9.43 1.26 1.94; H 8.56 0.82 2.18; O -3.47 9.57 2.02; H -3.83 10.48 2.22; O 4.41 3.20 1.99; H 5.34 2.90 2.24; O -3.00 6.63 1.96; H -2.87 5.65 2.18; O 1.24 10.17 1.97; H 0.30 10.44 2.23; O 1.72 4.25 1.93; H 0.91 3.68 2.15; O -0.52 5.60 1.91; H 0.27 6.20 2.14; O -0.44 2.77 1.96; H -0.32 1.81 2.21; O 6.97 2.43 1.96; H 7.69 3.08 2.20; O 2.22 1.62 1.96; H 3.06 2.12 2.20; O 9.30 3.99 1.96; H 10.13 3.50 2.22; O 4.88 0.47 1.98; H 4.25 -0.26 2.22; O -0.94 8.29 1.94; H -1.68 7.66 2.18; O 6.79 7.82 2.07; H 7.53 8.45 2.32; O 4.80 7.59 0.68; H 4.77 7.61 1.69; O 3.65 9.16 2.10; H 2.71 9.22 2.39; O 3.93 5.77 2.06; H 4.11 4.81 2.30"}}, {"copies": 21, "per_nm²": 16.3, "each_further_copy_eV": {"rev-vdW-DF2": 2.33, "r²SCAN+rVV10": 2.06, "optB88-vdW": 2.37, "RPBE": 3.25, "range": "1.19 eV, 48% of their mean size (0.31 eV without RPBE)", "signs": "agree"}, "mean_of_all_copies_eV": {"rev-vdW-DF2": 0.67, "r²SCAN+rVV10": 0.58, "optB88-vdW": 0.65, "RPBE": 1.23}, "in_rev-vdW-DF2": {"copies_by_their_bonds": {"O to 1 Pt": 19, "O to 3 Pt": 2}, "bonds_to_the_slab_Å": {"O–Pt": "1.95 to 2.07"}, "to_the_nearest_other_copy_Å": "2.39 to 2.66", "mean_bader_charge_e": -0.31, "work_function_eV": 6.36, "largest_move_of_a_slab_atom_Å": 0.68, "the_last_copy_is_bonded": "O to 1 Pt", "the_last_copy's_wavenumbers_cm-1": "272 300 493 657 1113 3185", "structure_Å": "O 6.38 10.73 2.01; H 5.68 10.09 2.34; O 4.78 7.60 0.74; H 4.80 7.45 1.74; O -2.97 6.66 1.95; H -2.87 5.68 2.18; O 4.14 9.48 2.31; H 3.78 10.41 2.49; O -0.89 8.32 1.92; H -1.60 7.66 2.17; O 3.90 5.81 2.05; H 4.16 4.86 2.28; O 4.73 0.59 1.98; H 4.00 -0.08 2.20; O 2.35 1.77 1.92; H 3.18 2.30 2.15; O -0.45 2.72 1.96; H -0.20 1.77 2.21; O 9.23 4.02 1.97; H 10.03 3.51 2.25; O 2.21 8.70 0.75; H 2.06 8.64 1.75; O 6.93 2.54 1.98; H 7.62 3.22 2.20; O 4.45 3.31 1.97; H 5.38 3.01 2.21; O 1.70 4.15 1.93; H 0.86 3.62 2.13; O 9.37 1.33 2.04; H 8.41 1.14 2.26; O -0.65 5.46 1.92; H 0.19 5.99 2.18; O 1.08 10.40 2.10; H 0.12 10.64 2.32; O 1.50 6.83 2.07; H 2.32 6.28 2.29; O -3.41 9.56 2.03; H -4.18 10.18 2.22; O 6.68 5.19 1.90; H 6.87 6.13 2.19; O 6.83 7.79 2.11; H 7.70 8.23 2.34"}}, {"copies": 22, "per_nm²": 17.1, "each_further_copy_eV": {"rev-vdW-DF2": 2.98, "r²SCAN+rVV10": 2.69, "optB88-vdW": 3.04, "RPBE": 3.92, "range": "1.23 eV, 39% of their mean size (0.35 eV without RPBE)", "signs": "agree"}, "mean_of_all_copies_eV": {"rev-vdW-DF2": 0.77, "r²SCAN+rVV10": 0.67, "optB88-vdW": 0.76, "RPBE": 1.36}, "in_rev-vdW-DF2": {"copies_by_their_bonds": {"O to 1 Pt": 19, "O to 3 Pt": 3}, "bonds_to_the_slab_Å": {"O–Pt": "1.95 to 2.07"}, "to_the_nearest_other_copy_Å": "2.39 to 2.58", "mean_bader_charge_e": -0.31, "work_function_eV": 6.36, "largest_move_of_a_slab_atom_Å": 0.68, "the_last_copy_is_bonded": "O to 3 Pt", "the_last_copy's_wavenumbers_cm-1": "420 440 551 844 967 2933", "structure_Å": "O 9.41 1.40 2.02; H 8.46 1.71 2.21; O 7.01 2.36 1.99; H 7.15 3.33 2.21; O -0.76 8.24 1.93; H -0.82 7.26 2.15; O 4.02 9.51 2.31; H 3.50 10.35 2.47; O -3.02 9.44 2.08; H -2.30 8.76 2.26; O 4.42 3.20 1.99; H 5.24 2.71 2.24; O 1.64 6.75 2.10; H 2.47 6.22 2.30; O 2.34 1.66 1.89; H 3.14 2.25 2.12; O -0.61 5.61 1.94; H 0.35 5.81 2.19; O 9.30 4.07 1.95; H 10.19 3.67 2.19; O 4.75 7.62 0.80; H 4.72 7.49 1.80; O 12.19 0.50 2.20; H 11.43 -0.10 2.46; O 6.65 4.84 1.93; H 6.58 5.78 2.29; O 4.00 5.73 2.09; H 4.23 4.77 2.31; O 1.80 4.10 1.92; H 0.90 3.65 2.13; O -3.00 6.65 1.97; H -2.91 5.66 2.17; O 6.80 7.36 2.27; H 7.79 7.19 2.41; O -0.46 2.97 1.99; H -0.35 2.00 2.28; O -5.08 9.36 0.77; H -4.98 9.43 1.78; O 1.15 10.26 2.04; H 0.22 10.61 2.27; O 4.88 0.64 1.96; H 4.09 0.04 2.21; O 2.28 8.59 0.72; H 2.15 8.54 1.73"}}], "denser_layers": "With 23 copies PET-MAD's relaxations left no such layer: two copies came within bonding distance (32 starts). DFT didn't try that count. So the last row is where the search ended, and a real layer may saturate before or after it.", "unevenness": "In rev-vdW-DF2 these counts lie above patches of a thinner and a denser layer: 6 (0.25 eV a cell). Either the copies gather into islands, or the cell or the search missed a lower arrangement.", "lower_structures": ["In rev-vdW-DF2, with 6 in the cell, a start in which two copies came within bonding distance ended 0.41 eV a cell lower, so that layer is at best metastable.", "In rev-vdW-DF2, with 9 in the cell, a start in which two copies came within bonding distance ended 0.14 eV a cell lower, so that layer is at best metastable.", "In rev-vdW-DF2, with 20 in the cell, a start in which two copies came within bonding distance ended 0.74 eV a cell lower, so that layer is at best metastable."], "whether_the_methods_agree_on_further_copies": {"margin_eV": 0.05, "on_each_member's_sign": {"agree": 10, "disagree": 0}, "on_each_pair's_order": {"agree": 37, "disagree": 1, "too_close_to_tell": 7}}, "run_times": ["a search for a fragment's layers with the learned potential PET-MAD (126 atoms): 7,506 s on 16 vCPUs (Intel Xeon).", "anneals by molecular dynamics, and relaxations with a learned potential, and not DFT, 10 runs (78 to 120 atoms): 66 to 159 s each on one shared H100.", "relaxations with a learned potential, and not DFT, 10 runs (78 to 120 atoms): 1 to 2 s each on one shared H100.", "rev-vdW-DF2 relaxation of a slab in our DFT code, 38 runs (76 to 120 atoms): 80 to 635 s each on 16 vCPUs (AMD EPYC, Intel Xeon).", "rev-vdW-DF2 single point on a slab in our DFT code, with a search for lower electronic states, 12 runs (76 to 120 atoms): 46 to 1,820 s each on 16 vCPUs (AMD EPYC, Intel Xeon).", "r²SCAN+rVV10 single point on a slab in our DFT code, with a search for lower electronic states, 11 runs (76 to 120 atoms): 166 to 894 s each on 16 vCPUs (AMD EPYC, Intel Xeon).", "optB88-vdW single point on a slab in our DFT code, with a search for lower electronic states, 11 runs (76 to 120 atoms): 66 to 230 s each on 16 vCPUs (AMD EPYC, Intel Xeon).", "RPBE single point on a slab in our DFT code, with a search for lower electronic states, 11 runs (76 to 120 atoms): 44 to 126 s each on 16 vCPUs (AMD EPYC, Intel Xeon).", "rev-vdW-DF2 force constants of an adsorbate by finite differences in our DFT code, 10 runs (78 to 120 atoms): 245 to 812 s each on 16 vCPUs (AMD EPYC, Intel Xeon)."]}